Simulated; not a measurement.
{"formula": "Ca2TiTaN4", "space_group": "P2/m", "property": "electric field gradients and quadrupole couplings", "method": {"name": "r²SCAN", "program": "dft", "known_error": "In our tests on 74 crystals, 83 quadrupole couplings of various elements lay typically 10% from the measured ones, and within 25% four times in five, though small ones can be far off."}, "notes": ["The gradients are for atoms at rest. Vzz is the tensor's principal value of largest size. A coupling is the size of eQVzz/h, for the isotope's tabulated quadrupole moment Q (Stone, IAEA, INDC(NDS)-0833, 2021). A site's number counts its element's sites in the structure's order.", "Spin–orbit coupling is left out, which can move the gradients at and beside Ta. In our tests it moved some heavy elements' by next to nothing, and Bi's in Bi₂Se₃ by over half."], "caution": "Some of these results are doubtful; see the notes after them.", "structure": {"cell": {"a": 5.443, "b": 3.149, "c": 5.793, "beta": 108.28}, "sites": [["Ca", "1a", 0, 0, 0], ["Ca", "1e", 0.5, 0.5, 0], ["Ti", "1f", 0, 0.5, 0.5], ["Ta", "1g", 0.5, 0, 0.5], ["N", "2m", 0.2379, 0, 0.7068], ["N", "2n", 0.2648, 0.5, 0.29]], "relaxed_in": "r²SCAN", "starting_structure": "a calculated one from the Alexandria database"}, "values": {"sites": {"Ca1": {"Vzz_1e21_V_per_m2": -3.25, "asymmetry": 0.05, "isotope": "43Ca", "quadrupole_coupling_size_MHz": 3.21, "highest_NQR_line_MHz": 0.687}, "Ca2": {"Vzz_1e21_V_per_m2": -3.22, "asymmetry": 0.02, "isotope": "43Ca", "quadrupole_coupling_size_MHz": 3.18, "highest_NQR_line_MHz": 0.681}, "Ti": {"Vzz_1e21_V_per_m2": 0.71, "asymmetry": 0.46, "isotope": "49Ti", "quadrupole_coupling_size_MHz": 4.27, "highest_NQR_line_MHz": 0.895}, "Ta": {"Vzz_1e21_V_per_m2": -5.62, "asymmetry": 0.11, "isotope": "181Ta", "quadrupole_coupling_size_MHz": 430, "highest_NQR_line_MHz": 92.1}, "N1": {"Vzz_1e21_V_per_m2": -0.66, "asymmetry": 0.27, "Vzz_axis": "at 21° to its shortest bond (to Ta)", "isotope": "14N", "quadrupole_coupling_size_MHz": 0.326, "highest_NQR_line_MHz": 0.267}, "N2": {"Vzz_1e21_V_per_m2": -0.49, "asymmetry": 0.66, "Vzz_axis": "at 51° to its shortest bond (to Ta)", "isotope": "14N", "quadrupole_coupling_size_MHz": 0.244, "highest_NQR_line_MHz": 0.223}}}, "ground_state": {"method": "r²SCAN", "program": "dft", "energy_above_hull_meV_per_atom": 37, "magnetic_order": "none"}, "notes_on_the_results": {"notes": ["By Löwdin's projections, N1's p orbital along the axis of Vzz holds 1.44 electrons, and the two across it 1.42 each on average; N2's p orbital along the axis of Vzz holds 1.44 electrons, and the two across it 1.42 each on average. These counts move charge from anions to cations, so they compare only between sites with like neighbours, and to about 0.03 electron. In our tests an imbalance of under 0.2 electron followed the gradient poorly.", "At Ca1, Ca2, Ti and Ta, a coarser mesh of k-points may change the gradient by up to a quarter, or by 0.04 × 10²¹ V/m² where it is small."]}, "run_times": {"this_property": ["r²SCAN single point with electric field gradients, 2 runs (8 atoms): 11 s (1,936 k-points) and 20 s (4,056 k-points) on 16 vCPUs (AMD EPYC).", "r²SCAN single point (8 atoms, 936 k-points): 9 s on 16 vCPUs (AMD EPYC).", "Together these used 11 vCPU-minutes."]}}